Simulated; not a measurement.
{"formula": "Zn3P2S8", "space_group": "P-4n2", "property": "electric field gradients and quadrupole couplings", "method": {"name": "r²SCAN", "program": "dft", "known_error": "In our tests on 74 crystals, 83 quadrupole couplings of various elements lay typically 10% from the measured ones, and within 25% four times in five, though small ones can be far off."}, "notes": ["The gradients are for atoms at rest. Vzz is the tensor's principal value of largest size. A coupling is the size of eQVzz/h, for the isotope's tabulated quadrupole moment Q (Stone, IAEA, INDC(NDS)-0833, 2021). A site's number counts its element's sites in the structure's order.", "The remaining notes are on the crystal's structure and ground state.", "The gap in r²SCAN is typically 20 to 30% too narrow, by our tests."], "caution": "Some of these results are doubtful; see the notes after them.", "structure": {"cell": {"a": 7.833, "c": 9.096}, "sites": [["Zn", "2a", 0, 0, 0], ["Zn", "4h", 0, 0.5, 0.0154], ["P", "4f", 0.2423, 0.2577, 0.25], ["S", "8i", 0.0235, 0.7485, 0.8622], ["S", "8i", 0.0312, 0.237, 0.3749]], "relaxed_in": "r²SCAN", "starting_structure": "a measured one from the Crystallography Open Database"}, "values": {"sites": {"Zn1": {"Vzz_1e21_V_per_m2": 1.47, "asymmetry": 0.0, "Vzz_axis": "along c", "isotope": "67Zn", "quadrupole_coupling_size_MHz": 4.35, "highest_NQR_line_MHz": 1.3}, "Zn2": {"Vzz_1e21_V_per_m2": -4.56, "asymmetry": 0.15, "Vzz_axis": "at right angles to c", "isotope": "67Zn", "quadrupole_coupling_size_MHz": 13.4, "highest_NQR_line_MHz": 4.02}, "P": {"Vzz_1e21_V_per_m2": -2.66, "asymmetry": 0.89}, "S1": {"Vzz_1e21_V_per_m2": 16.5, "asymmetry": 0.62, "isotope": "33S", "quadrupole_coupling_size_MHz": 27.7, "highest_NQR_line_MHz": 14.7}, "S2": {"Vzz_1e21_V_per_m2": 18.2, "asymmetry": 0.55, "isotope": "33S", "quadrupole_coupling_size_MHz": 30.5, "highest_NQR_line_MHz": 16.0}}}, "ground_state": {"method": "r²SCAN", "program": "dft", "energy_above_hull_meV_per_atom": 0, "magnetic_order": "none"}, "notes_on_the_results": {"notes": ["Where the asymmetry is near 1, Vzz's sign and axis say little."]}, "run_times": {"this_property": ["r²SCAN single point with electric field gradients (26 atoms, 64 k-points): 26 s on 4 vCPUs (AMD EPYC)."]}}